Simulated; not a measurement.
{"formula": "Cu3Zn", "space_group": "P6_3/mmc", "property": "electric field gradients and quadrupole couplings", "method": {"name": "r²SCAN", "program": "dft", "known_error": "In our tests on 74 crystals, 83 quadrupole couplings of various elements lay typically 10% from the measured ones, and within 25% four times in five, though small ones can be far off."}, "notes": ["The gradients are for atoms at rest. Vzz is the tensor's principal value of largest size. A coupling is the size of eQVzz/h, for the isotope's tabulated quadrupole moment Q (Stone, IAEA, INDC(NDS)-0833, 2021)."], "caution": "Some of these results are doubtful; see the notes after them.", "structure": {"cell": {"a": 5.126, "c": 4.181}, "sites": [["Cu", "6h", 0.8347, 0.6694, 0.25], ["Zn", "2c", "1/3", "2/3", 0.25]], "relaxed_in": "r²SCAN", "starting_structure": "a calculated one from the Alexandria database"}, "values": {"sites": {"Cu": {"Vzz_1e21_V_per_m2": 0.84, "asymmetry": 0.85, "Vzz_axis": "at right angles to c (towards a neighbouring Zn)", "isotope": "63Cu", "quadrupole_coupling_size_MHz": 4.49, "highest_NQR_line_MHz": 2.5}, "Zn": {"Vzz_1e21_V_per_m2": -0.16, "asymmetry": 0.0, "isotope": "67Zn", "quadrupole_coupling_size_MHz": 0.459, "highest_NQR_line_MHz": 0.138}}}, "ground_state": {"method": "r²SCAN", "program": "dft", "energy_above_hull_meV_per_atom": 0, "magnetic_order": "none"}, "notes_on_the_results": {"notes": ["At Cu, a coarser mesh of k-points changes the gradient by 8%.", "By Löwdin's projections, Cu's d orbitals hold 9.81 electrons, and dxy + dx²−y² − (dxz + dyz)/2 − dz² is 0.00, with z along the axis of Vzz. These counts move charge from anions to cations, so they compare only between sites with like neighbours, and to about 0.03 electron. A positive imbalance makes Vzz more positive, but uneven p orbitals, which aren't counted, often outweigh it.", "At Zn, a coarser mesh of k-points may change the gradient by up to a quarter, or by 0.04 × 10²¹ V/m² where it is small.", "Where the asymmetry is near 1, Vzz's sign and axis say little."]}, "run_times": {"this_property": ["r²SCAN single point with electric field gradients (8 atoms, 5,120 k-points): 18 s on 16 vCPUs (AMD EPYC).", "r²SCAN single point with electric field gradients (8 atoms, 2,205 k-points): 27 s on 4 vCPUs (AMD EPYC).", "r²SCAN single point (8 atoms, 1,200 k-points): 26 s on 4 vCPUs (AMD EPYC).", "Together these used 8.3 vCPU-minutes."]}}